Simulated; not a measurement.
{"series": "MoCl2*, on the clean faces of conductors", "what_changes": "the face", "about": "These values are gathered from the members' own records, and the series may have further members that aren't given here. A pair of members is compared in the methods that have both. The methods disagree on it if two put it in opposite orders, each by more than any stated margin, and it's otherwise too close to tell if one is within that margin. Signs are counted likewise. A percentage is null where the mean size is within the margin. Agreement between methods doesn't show that they're right.", "quantities": [{"quantity": "the energy of Mo(solid) + 2 HCl(g) → MoCl2* + H2(g), in eV", "methods_and_checks": ["Plane-wave PAW DFT. rev-vdW-DF2 made the structures and vibrations, from starts that learned potentials proposed, and r²SCAN+rVV10, optB88-vdW and RPBE are single points on those structures. optB88-vdW is close kin to rev-vdW-DF2, so their agreement shows little, and RPBE has no dispersion, so it binds large fragments too weakly. A star marks what is adsorbed. Each fragment is alone in its cell on a clean face, where a film that grows is crowded and rough. Energies are electronic, with no zero-point energy unless they say so. Against 9 binding energies of H, O and small molecules on Ru, Rh and Ir, derived from measurements, the mean absolute error was 0.33 eV (29% of the mean size) in rev-vdW-DF2, 0.49 (43%) in r²SCAN+rVV10, 0.33 (29%) in optB88-vdW and 0.29 (25%) in RPBE. In rev-vdW-DF2, all of them were too strong. RPBE's error is mostly that of NH₃ and two alkanes, which it binds too weakly or not at all. In rev-vdW-DF2, 7 differences between them of over 0.2 eV (0.61 on average) were 25% off, and 100% had the right sign. So rev-vdW-DF2 missed our pass mark (0.2 eV and 25%, with differences under 50% off and 85% right in sign). Trends between faces are barely tested. No measured case had a halogen, a precursor or a large ligand, or was on Mo or a compound. In all 26 whole reactions that were checked against tabulated enthalpies (of metal halides, carbonyls and RuO₄), all four methods put the way from the gaseous precursor to the film too far uphill, by a mean 1.6 to 1.9 eV a molecule (47% to 57% of the mean size). Their spread doesn't show this error, and how it's shared among the steps is unknown."], "members": [{"member": "Mo(110)", "rev-vdW-DF2": -2.91, "r²SCAN+rVV10": -3.09, "optB88-vdW": -3.1, "RPBE": -2.19}, {"member": "Mo(111)", "note": "In DFT 1 of its 4 starts didn't stay whole, and the lowest of those became MoCl* + Cl*, so this minimum may be a high and short-lived one, whose energy is no guide to how strongly the face binds it.", "rev-vdW-DF2": -4.17, "r²SCAN+rVV10": -4.51, "optB88-vdW": -4.28, "RPBE": -3.51}, {"member": "Mo(321)", "note": "In DFT 3 of its 5 starts didn't stay whole, and the lowest of those became Mo* + 2 Cl*, so this minimum may be a high and short-lived one, whose energy is no guide to how strongly the face binds it.", "rev-vdW-DF2": -3.9, "r²SCAN+rVV10": -4.19, "optB88-vdW": -4.0, "RPBE": -3.04}, {"member": "Mo₃Si(110)", "rev-vdW-DF2": -2.06, "r²SCAN+rVV10": -2.13, "optB88-vdW": -2.18, "RPBE": -1.27}, {"member": "Mo₅Si₃(110)", "rev-vdW-DF2": -2.46, "r²SCAN+rVV10": -2.7, "optB88-vdW": -2.54, "RPBE": -1.56}, {"member": "hexagonal MoSi₂(10-11)", "note": "In DFT 2 of its 6 starts didn't stay whole, and the lowest of those became MoCl* + Cl*, so this minimum may be a high and short-lived one, whose energy is no guide to how strongly the face binds it.", "rev-vdW-DF2": -1.98, "r²SCAN+rVV10": -2.32, "optB88-vdW": -2.12, "RPBE": -1.45}, {"member": "tetragonal MoSi₂(110)", "rev-vdW-DF2": -2.27, "r²SCAN+rVV10": -2.61, "optB88-vdW": -2.44, "RPBE": -1.55}, {"member": "tetragonal MoSi₂(112)", "rev-vdW-DF2": -2.74, "r²SCAN+rVV10": -3.07, "optB88-vdW": -2.8, "RPBE": -2.27}, {"member": "β-Mo₂N(001)", "rev-vdW-DF2": -2.62, "r²SCAN+rVV10": -2.88, "optB88-vdW": -2.85, "RPBE": -1.73}], "agreement": {"margin": 0.05, "all methods but RPBE": {"on_each_member's_sign": {"agree": 9, "disagree": 0}, "on_each_pair's_order": {"agree": 33, "disagree": 1, "too_close_to_tell": 2}}, "all methods": {"on_each_member's_sign": {"agree": 9, "disagree": 0}, "on_each_pair's_order": {"agree": 32, "disagree": 2, "too_close_to_tell": 2}}, "r²SCAN+rVV10 against rev-vdW-DF2": {"on_each_member's_sign": {"agree": 9, "disagree": 0}, "on_each_pair's_order": {"agree": 34, "disagree": 1, "too_close_to_tell": 1}, "mean_difference": -0.266, "mean_absolute_difference_as_percent_of_the_mean_size": 9.5, "mean_absolute_difference_in_changes_between_members_as_percent_of_their_mean_size": 11.6}, "optB88-vdW against rev-vdW-DF2": {"on_each_member's_sign": {"agree": 9, "disagree": 0}, "on_each_pair's_order": {"agree": 35, "disagree": 0, "too_close_to_tell": 1}, "mean_difference": -0.133, "mean_absolute_difference_as_percent_of_the_mean_size": 4.8, "mean_absolute_difference_in_changes_between_members_as_percent_of_their_mean_size": 7.4}, "RPBE against rev-vdW-DF2": {"on_each_member's_sign": {"agree": 9, "disagree": 0}, "on_each_pair's_order": {"agree": 33, "disagree": 2, "too_close_to_tell": 1}, "mean_difference": 0.727, "mean_absolute_difference_as_percent_of_the_mean_size": 26.0, "mean_absolute_difference_in_changes_between_members_as_percent_of_their_mean_size": 20.6}}}]}